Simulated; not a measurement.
{"formula": "Rb2Ga2Sb2Se", "space_group": "C2/m", "property": "relaxed structure and formation energy", "method": {"name": "r²SCAN+rVV10", "program": "dft"}, "notes": ["A learned potential took the relaxation's first steps, and DFT finished it. No distortion of lower symmetry was looked for, except any that an order of spins or orbitals brings, so the crystal may be unstable against one.", "The values with spin–orbit coupling rest on a further run, with no atom moved. All the others leave it out.", "The hull is built from a list of measured and predicted phases of these elements, in the same method. Most of those were relaxed by a learned potential and then loosely by DFT, which in a few left the potential's cell as it was.", "The formation energy is relative to bcc Rb, α-Ga, rhombohedral Sb and trigonal Se.", "Our list of phases has no other structure of this formula, so none was compared."], "caution": "Some of these results are doubtful; see the notes after them.", "values": {"formation_energy_eV_per_atom": -0.621, "energy_above_hull_meV_per_atom": 58, "cohesive_energy_eV_per_atom": 2.91, "band_gap_eV": 0.23, "gap_is_direct": false, "least_direct_gap_eV": 0.49, "density_g_per_cm3": 4.56, "volume_Å3_per_atom": 32.95, "magnetic_order": "none", "formation_energy_with_spin_orbit_eV_per_atom": -0.622, "band_gap_with_spin_orbit_eV": 0.16, "least_direct_gap_with_spin_orbit_eV": 0.48, "dimensions_of_bonding": 3, "is_polar": false, "nearest_neighbours_Å": {"Ga–Se": 2.46, "Ga–Sb": 2.69, "Rb–Se": 3.32}, "neighbours": {"Rb": "2 Se at 3.32 Å (82° apart) and 5 Sb (2 at 3.82, 1 at 3.95 and 2 at 3.98 Å)", "Ga": "1 Se at 2.46 Å and 3 Sb (2 at 2.69 and 1 at 2.74 Å) [GaSeSb₃ tetrahedron, angles 105 to 113°]", "Sb": "3 Ga (2 at 2.69 and 1 at 2.74 Å) and 5 Rb (2 at 3.82, 1 at 3.95 and 2 at 3.98 Å)", "Se": "2 Ga at 2.46 Å (180° apart) and 4 Rb at 3.32 Å [SeGa₂Rb₄ octahedron, angles 82 to 98°]"}, "shortest_distances_of_other_pairs_Å": {"Ga–Ga": 3.33}, "lowest_mixture_of_other_formulas": [{"formula": "GaSb", "space_group": "F-43m", "share_of_atoms": 0.362, "formation_energy_eV_per_atom": -0.206, "structure_is_from": "the Materials Project"}, {"formula": "Rb5GaSe4", "space_group": "Pbca", "share_of_atoms": 0.357, "formation_energy_eV_per_atom": -1.289, "structure_is_by_analogy": true}, {"formula": "Rb2GaSb2", "space_group": "Pnma", "share_of_atoms": 0.262, "formation_energy_eV_per_atom": -0.536, "structure_is_from": "the Materials Project"}, {"formula": "RbGa7", "space_group": "R-3m", "share_of_atoms": 0.019, "formation_energy_eV_per_atom": -0.149, "structure_is_from": "the Materials Project"}], "energy_above_that_mixture_meV_per_atom": 58}, "structure": {"cell": {"a": 14.365, "b": 4.346, "c": 8.73, "beta": 122.19}, "sites": [["Rb", "4i", 0.4394, 0, 0.6717], ["Ga", "4i", 0.1888, 0, 0.0629], ["Sb", "4i", 0.1941, 0, 0.7532], ["Se", "2a", 0, 0, 0]], "relaxed_in": "r²SCAN+rVV10", "before_relaxation": {"source": "a calculated one from the Alexandria database", "space_group": "C2/m", "cell": {"a": 14.705, "b": 4.436, "c": 8.929, "beta": 122.39}, "sites": [["Rb", "4i", 0.4388, 0, 0.6762], ["Ga", "4i", 0.1888, 0, 0.0617], ["Sb", "4i", 0.1947, 0, 0.7557], ["Se", "2a", 0, 0, 0]]}}, "notes_on_the_results": {"notes": ["With a gap as narrow as this crystal's, r²SCAN+rVV10 can put the wrong valley lowest, as it does in Ge.", "No moments survive from a start with parallel spins.", "The band gap is indirect, from Γ to a point near k = (1.12, 0, −0.25). The least direct gap lies at a point near k = (0.63, 0, −0.66). Here k is in the reciprocal axes of the conventional cell.", "In r²SCAN+rVV10, a gap as narrow as this crystal's is often half the real one, or less."], "on_the_method": {"known_error": "On compounds with a large volume per atom in our tests, it missed measured formation enthalpies by 0.06 eV per atom and volumes by 1.7% on average. Its competing phases and elements may have used any of our builds. Put on one zero, their energies agreed within 0.13 meV per atom in nine of ten, but about one magnetic run in fifty ended in another state."}}, "run_times": {"relaxation_and_ground_state": ["The learned potential PET-MAD, first guess at the structure, which DFT may not use (7 atoms): 10 s on 4 vCPUs (AMD EPYC).", "r²SCAN+rVV10 single point, 5 runs (7 atoms): from 8 s (48 k-points, light settings) to 38 s (189 k-points) on 4 vCPUs (Intel Xeon), summing to 1.8 min.", "r²SCAN+rVV10 relaxation (7 atoms, 80 k-points, 5 steps): 9 s on 16 vCPUs (Intel Xeon).", "r²SCAN+rVV10 single point with band energies, 2 runs (7 atoms, 108 k-points): 9 s (bands at 139 k-points) and 9 s (bands at 60 k-points) on 16 vCPUs (Intel Xeon).", "r²SCAN+rVV10 single point with band energies, 4 runs (7 atoms, 108 k-points): from 15 s (bands at 10 k-points) to 25 s (bands at 51 k-points) on 4 vCPUs (Intel Xeon), summing to 83 s.", "r²SCAN+rVV10+SOC single point with band energies (7 atoms, 48 k-points, bands at 13 k-points): 10 s on 16 vCPUs (Intel Xeon).", "Together these used 23 vCPU-minutes."]}}